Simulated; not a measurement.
{"material": "Hf0.5Zr0.5O2 with Zn on 3.12% of the cation sites and compensating vacancies on 1.56% of the O sites, as a (001) film at -2% biaxial strain", "wanted": "its permittivity, stiffness and piezoelectric constants", "series": ["Hf0.5Zr0.5O2 with 1 X on cation sites and 1 anion vacancy, in a cell of 32 formula units, as a (001) film at -2% strain: the element X changes", "Hf0.5Zr0.5O2 with 1 Zn on cation sites and 1 anion vacancy, in a cell of 32 formula units, as a (001) film: the strain changes"], "method": "Plane-wave PAW DFT in our DFT code, at 0 K, in a neutral periodic cell of 32 formula units, Zr16Hf15ZnO63, with a smooth cutoff centred at 570 eV (510 in HSE06). Structures were searched with the learned potential PET-MAD, and relaxed on the forces of r²SCAN+rVV10. The cations are in one fixed quasi-random arrangement. Vacancies and guest anions are on the lowest sites that a search of each stress-free phase found. The search for the tetragonal phase leans against forms in which Hf and Zr lose their eighth bond, so such a form can lie lower. The film is a bulk cell with no surfaces, whose plane is held at this strain from the same composition's stress-free polar phase (positive is tensile). It can stretch and shear out of that plane. The other phases are clamped to that plane, each in the lowest of the orientations that fit it best. One that wasn't found may last in an orientation that fits less well. Values in r²SCAN, PBEsol and LDA are each relaxed again in that functional, on its own lattice. Gaps are between the last filled and the first empty level on four k-points that include Γ, after a search for lower electronic states, and HSE06's are on the r²SCAN+rVV10 structures. Optical permittivities and Born charges are by perturbation theory, on k-points that our DFT code refines. The ions' harmonic response, the stiffness and the Berry phases are by finite differences on the k-point (¼, ¼, ¼).", "definitions": "Permittivities are relative and at fixed strain, stiffnesses are at fixed field, and piezoelectric constants are the proper ones. All are those of one domain, with no part from moving walls, hopping defects or a change of phase. Axes 1, 2 and 3 are x, y and z, which lie along or near each cell's a, b and c. In the polar phase a is the long axis, and c points along the polarisation as counted from the fluorite structure. The tetragonal phase has a cell like the fluorite's, and its fourfold axis is that of its largest shift, which is usually a. d33f is along the normal of the film, with the plane across it clamped. A mean is a third of the trace. Stiffnesses are the slopes of the stress in the strained state, and C13 is that of σ3. The effective polar frequency is that at which one vibration with all the Born charges' strength would give the ions' part of the permittivity. The shifts are means along axis 3, for a field or a strain along it, and linearity is tested only there. Coordinations are Hoppe's effective ones.", "known_errors": ["Mean errors of r²SCAN+rVV10 against measurements at room temperature, with marks that were set beforehand: monoclinic and polar fluorites' static permittivity, 17% on 4 values (mark 25%); bulk yttria-stabilised zirconia's static permittivity, 21% on 4 values (mark 20%) and 44% on 1 change with doping, which misses; doped tetragonal and cubic films' static permittivity, 41% on 6 values (mark 25%), which misses; yttria-stabilised zirconia's optical permittivity, 9% on 1 value (mark 10%).", "For HfO2 and its alloys alone, the sizes were off by these amounts: static permittivity −31 to +145% (8 values).", "For ZrO2 and its alloys alone, the sizes were off by these amounts: static permittivity −11 to +27% (6 values); optical permittivity +9% (1 value).", "Laboratories differ by up to about half on these permittivities. Stiffnesses, piezoelectric constants, strained films and uncompensated vacancies weren't checked against measurements.", "Against denser k-meshes, in one or two doped cells, the semilocal permittivities, stiffnesses and e33 moved by 0.2% at most, and the shears' e by under 2%, but the one k-point splits tetragonal HfO2's two equal principal values by up to 6%.", "In 16 polar cells VASP, along our DFT code's patterns of shifts, differed on average by 2.9% in the ions' part of ε33, 3.7% in e33 and 0.6% in C33.", "In 3 doped hafnias, the standard deviation between two or three quasi-random arrangements was 0 to 2% in the monoclinic phase's mean static permittivity, 1 to 5% in the polar one's, 18 to 39% in the tetragonal one's and 7 to 43% in e33.", "In 5 doped zirconias, the standard deviation between two or three quasi-random arrangements was 0 to 1% in the monoclinic phase's mean static permittivity, 1 to 10% in the polar one's, 2 to 7% in the tetragonal one's and 3 to 32% in e33."], "doubts": ["Some of these results are doubtful; see the notes after them."], "phases": {"polar orthorhombic (Pca2₁)": {"mean_static_permittivity": {"r²SCAN+rVV10": 22.3, "r²SCAN": 22.6, "PBEsol": 23.4, "LDA": 22.5}, "static_permittivity_normal_to_the_film": {"r²SCAN+rVV10": 25.6, "r²SCAN": 25.7, "PBEsol": 26.3, "LDA": 25.5}, "static_permittivity_11_22_33": {"r²SCAN+rVV10": [18.9, 22.3, 25.6], "r²SCAN": [19.3, 22.9, 25.7], "PBEsol": [20.0, 24.0, 26.3], "LDA": [19.1, 23.0, 25.5]}, "mean_optical_permittivity": {"r²SCAN+rVV10": 4.88, "r²SCAN": 4.85, "PBEsol": 5.31, "LDA": 5.31}, "e33_C_per_m2": {"r²SCAN+rVV10": -0.77, "r²SCAN": -0.61, "PBEsol": -0.73, "LDA": -0.96}, "e31_C_per_m2": {"r²SCAN+rVV10": -0.78, "r²SCAN": -0.96, "PBEsol": -0.78, "LDA": -0.51}, "e32_C_per_m2": {"r²SCAN+rVV10": -1.87, "r²SCAN": -1.78, "PBEsol": -1.77, "LDA": -1.82}, "e15_C_per_m2": {"r²SCAN+rVV10": -0.04, "r²SCAN": -0.08, "PBEsol": -0.04, "LDA": 0.02}, "e24_C_per_m2": {"r²SCAN+rVV10": 0.8, "r²SCAN": 0.78, "PBEsol": 0.83, "LDA": 0.88}, "d33f_pm_per_V": {"r²SCAN+rVV10": -1.85, "r²SCAN": -1.48, "PBEsol": -1.85, "LDA": -2.3}, "C11_C22_C33_GPa": {"r²SCAN+rVV10": [437, 391, 415], "r²SCAN": [423, 392, 415], "PBEsol": [417, 375, 398], "LDA": [444, 393, 417]}, "C23_C13_C12_GPa": {"r²SCAN+rVV10": [150, 139, 193], "r²SCAN": [148, 131, 184], "PBEsol": [146, 136, 186], "LDA": [155, 151, 206]}, "C44_C55_C66_GPa": {"r²SCAN+rVV10": [88, 94, 138], "r²SCAN": [87, 90, 135], "PBEsol": [81, 87, 131], "LDA": [84, 94, 138]}, "gap_eV": {"r²SCAN+rVV10": 4.03, "r²SCAN": 4.09, "PBEsol": 3.6, "LDA": 3.58, "HSE06": 5.2}, "lattice_constants_A": {"r²SCAN+rVV10": [5.138, 4.937, 5.144], "r²SCAN": [5.155, 4.948, 5.156], "PBEsol": [5.131, 4.932, 5.138], "LDA": [5.086, 4.895, 5.099]}, "what_explains_them_in_r²SCAN+rVV10": {"angles_deg": [90.0, 90.1, 90.0], "volume_per_cation_site_A3": 32.62, "density_g_per_cm3": 8.288, "by_element": {"Zn": {"coordination": 5.1, "bond_A": 2.085, "bader_charge_e": 1.37, "mean_born_charge_e": 2.42, "shift_against_O_pm_per_MV_per_cm": 2.47, "shift_against_O_pm_per_percent_of_strain": -2.18}, "Hf": {"coordination": 6.7, "bond_A": 2.112, "bader_charge_e": 2.72, "mean_born_charge_e": 5.23, "shift_against_O_pm_per_MV_per_cm": 0.79, "shift_against_O_pm_per_percent_of_strain": -0.67}, "Zr": {"coordination": 6.7, "bond_A": 2.128, "bader_charge_e": 2.68, "mean_born_charge_e": 5.32, "shift_against_O_pm_per_MV_per_cm": 0.86, "shift_against_O_pm_per_percent_of_strain": -0.73}, "O": {"coordination": 3.4, "bond_A": 2.118, "bader_charge_e": -1.35, "mean_born_charge_e": -2.63}}, "mean_stress_in_the_plane_GPa": -9.6, "anions'_mean_polar_shift_A": 0.289, "vacancies'_and_guest_anions'_sites": [{"what": "anion vacancy", "bonded_sites": ["Hf", "Zn", "Zr"], "nearest_dopant_A": 2.0}], "effective_polar_frequency_per_cm": 316, "ions'_part_of_the_permittivity_33": {"linear": 20.8, "between fields of ±1 MV/cm": 20.9}, "with_the_ions_clamped": {"e33_C_per_m2": 0.64, "C33_GPa": 447}, "ions'_part_of_e33_C_per_m2": {"linear": -1.4, "between strains of ±0.5%": -1.41}}}, "tetragonal (P4₂/nmc)": {"orientation": "It has its fourfold axis along the film's normal.", "mean_static_permittivity": {"r²SCAN+rVV10": 49.4, "r²SCAN": 26.1, "PBEsol": 51.6, "LDA": 41.7}, "static_permittivity_normal_to_the_film": {"r²SCAN+rVV10": 18.7, "r²SCAN": 19.1, "PBEsol": 20.1, "LDA": 19.9}, "static_permittivity's_principal_values": {"r²SCAN+rVV10": [18.6, 53.2, 76.3], "r²SCAN": [19.0, 29.5, 29.7], "PBEsol": [20.1, 56.4, 78.2], "LDA": [19.9, 47.3, 57.9]}, "mean_optical_permittivity": {"r²SCAN+rVV10": 4.89, "r²SCAN": 4.78, "PBEsol": 5.33, "LDA": 5.37}, "gap_eV": {"r²SCAN+rVV10": 4.44, "r²SCAN": 4.49, "PBEsol": 3.99, "LDA": 3.94, "HSE06": 5.63}, "lattice_constants_A": {"r²SCAN+rVV10": [5.138, 4.937, 5.204], "r²SCAN": [5.155, 4.948, 5.268], "PBEsol": [5.131, 4.932, 5.192], "LDA": [5.086, 4.895, 5.119]}, "share_of_Hf_and_Zr_with_eight_bonds_of_those_that_vacancies_allow": {"r²SCAN+rVV10": 0.96, "r²SCAN": 0.37, "PBEsol": 0.96, "LDA": 1.0}, "what_explains_them_in_r²SCAN+rVV10": {"angles_deg": [90.4, 89.8, 90.0], "volume_per_cation_site_A3": 33.01, "density_g_per_cm3": 8.191, "by_element": {"Zn": {"coordination": 3.6, "bond_A": 1.967, "bader_charge_e": 1.36, "mean_born_charge_e": 2.33, "shift_against_O_pm_per_MV_per_cm": 0.68}, "Hf": {"coordination": 6.5, "bond_A": 2.125, "bader_charge_e": 2.73, "mean_born_charge_e": 5.27, "shift_against_O_pm_per_MV_per_cm": 0.57}, "Zr": {"coordination": 6.6, "bond_A": 2.144, "bader_charge_e": 2.69, "mean_born_charge_e": 5.38, "shift_against_O_pm_per_MV_per_cm": 0.51}, "O": {"coordination": 3.3, "bond_A": 2.131, "bader_charge_e": -1.36, "mean_born_charge_e": -2.66}}, "mean_stress_in_the_plane_GPa": -3.5, "anions'_mean_tetragonal_shift_along_a_b_c_A": [0.03, 0.01, 0.27], "vacancies'_and_guest_anions'_sites": [{"what": "anion vacancy", "bonded_sites": ["Hf", "Hf", "Zn", "Zr"], "nearest_dopant_A": 2.1}], "effective_polar_frequency_per_cm": 197, "ions'_part_of_the_permittivity_33": {"linear": 14.0, "between fields of ±1 MV/cm": 14.0}}}, "monoclinic (P2₁/c)": {"orientation": "It has its long axis (when stress-free) along the film's normal and its twofold axis in the film's plane.", "mean_static_permittivity": {"r²SCAN+rVV10": 17.5, "r²SCAN": 17.9, "PBEsol": 18.4, "LDA": 17.5}, "static_permittivity_normal_to_the_film": {"r²SCAN+rVV10": 15.2, "r²SCAN": 15.6, "PBEsol": 15.9, "LDA": 15.1}, "static_permittivity's_principal_values": {"r²SCAN+rVV10": [14.9, 18.4, 19.3], "r²SCAN": [15.1, 19.0, 19.6], "PBEsol": [15.5, 19.4, 20.3], "LDA": [14.8, 18.4, 19.4]}, "mean_optical_permittivity": {"r²SCAN+rVV10": 4.73, "r²SCAN": 4.7, "PBEsol": 5.13, "LDA": 5.14}, "gap_eV": {"r²SCAN+rVV10": 4.18, "r²SCAN": 4.25, "PBEsol": 3.68, "LDA": 3.65, "HSE06": 5.33}, "lattice_constants_A": {"r²SCAN+rVV10": [5.138, 4.937, 5.354], "r²SCAN": [5.155, 4.948, 5.385], "PBEsol": [5.131, 4.932, 5.366], "LDA": [5.086, 4.895, 5.313]}, "what_explains_them_in_r²SCAN+rVV10": {"angles_deg": [98.0, 89.9, 90.0], "volume_per_cation_site_A3": 33.63, "density_g_per_cm3": 8.04, "by_element": {"Zn": {"coordination": 5.4, "bond_A": 2.099, "bader_charge_e": 1.37, "mean_born_charge_e": 2.44, "shift_against_O_pm_per_MV_per_cm": 0.76}, "Hf": {"coordination": 6.6, "bond_A": 2.106, "bader_charge_e": 2.71, "mean_born_charge_e": 5.17, "shift_against_O_pm_per_MV_per_cm": 0.4}, "Zr": {"coordination": 6.5, "bond_A": 2.118, "bader_charge_e": 2.67, "mean_born_charge_e": 5.24, "shift_against_O_pm_per_MV_per_cm": 0.43}, "O": {"coordination": 3.4, "bond_A": 2.112, "bader_charge_e": -1.35, "mean_born_charge_e": -2.6}}, "mean_stress_in_the_plane_GPa": -9.5, "vacancies'_and_guest_anions'_sites": [{"what": "anion vacancy", "bonded_sites": ["Hf", "Zn", "Zr"], "nearest_dopant_A": 2.0}], "effective_polar_frequency_per_cm": 364, "ions'_part_of_the_permittivity_33": {"linear": 10.7, "between fields of ±1 MV/cm": 10.7}}}}, "changes": {"from": "Hf0.5Zr0.5O2 with Zn on 3.12% of the cation sites and compensating vacancies on 1.56% of the O sites, as a (001) film at 0% biaxial strain", "the polar phase's static permittivity normal to the film": {"r²SCAN+rVV10": 0.8, "r²SCAN": 0.2, "PBEsol": 0.7, "LDA": 1.2, "methods_agree_on_the_sign": "too close to tell"}, "the polar phase's e33, in C/m²": {"r²SCAN+rVV10": 0.62, "r²SCAN": 0.62, "PBEsol": 0.59, "LDA": 0.55, "methods_agree_on_the_sign": "yes"}, "the polar phase's d33 with its plane clamped, in pm/V": {"r²SCAN+rVV10": 1.77, "r²SCAN": 1.7, "PBEsol": 1.72, "LDA": 1.66, "methods_agree_on_the_sign": "yes"}, "the monoclinic phase's static permittivity normal to the film, with its long axis (when stress-free) along the film's normal and its twofold axis in the film's plane": {"r²SCAN+rVV10": -0.4, "r²SCAN": -0.4, "PBEsol": -0.4, "LDA": -0.3, "methods_agree_on_the_sign": "yes"}}, "r²SCAN+rVV10_structure_of_the_polar_phase": {"cell_A": [[10.277, 0.0, 0.0], [0.0, 9.875, 0.0], [-0.024, 0.007, 10.287]], "fractional_positions": {"Zn": "0.9746 0.9786 0.9860", "Hf": "0.9819 0.9895 0.5050; 0.0160 0.7625 0.2517; 0.9826 0.4936 0.5016; 0.0164 0.2588 0.7464; 0.7324 0.7600 0.5008; 0.7321 0.2586 0.5000; 0.5166 0.7599 0.7500; 0.5163 0.7616 0.2517; 0.4889 0.4938 0.9985; 0.4828 0.4910 0.4979; 0.5192 0.2599 0.7486; 0.2625 0.9880 0.2521; 0.2289 0.7633 0.0036; 0.2321 0.7605 0.5015; 0.2507 0.2630 0.9873", "Zr": "0.0139 0.7617 0.7540; 0.9863 0.4866 0.9994; 0.0097 0.2619 0.2641; 0.7672 0.9898 0.7502; 0.7727 0.9880 0.2485; 0.7352 0.7602 0.0021; 0.7666 0.4897 0.7514; 0.7654 0.4935 0.2490; 0.7389 0.2539 0.0024; 0.4816 0.9886 0.0014; 0.4827 0.9892 0.5011; 0.5172 0.2584 0.2500; 0.2627 0.9879 0.7550; 0.2659 0.4963 0.7470; 0.2646 0.4926 0.2438; 0.2354 0.2590 0.4986", "O": "0.8653 0.8488 0.8725; 0.8789 0.8500 0.6240; 0.8706 0.8525 0.3781; 0.8740 0.8399 0.1309; 0.9374 0.5838 0.8179; 0.8147 0.5879 0.5671; 0.9349 0.5883 0.3190; 0.8138 0.5813 0.0609; 0.8733 0.3463 0.8752; 0.8800 0.3520 0.6239; 0.8669 0.3550 0.3784; 0.8860 0.3529 0.1282; 0.9371 0.0846 0.7964; 0.8108 0.0850 0.5613; 0.9376 0.0864 0.3241; 0.8445 0.0943 0.0724; 0.6157 0.8961 0.8763; 0.6293 0.8954 0.6253; 0.6196 0.8970 0.3754; 0.6295 0.8996 0.1258; 0.6841 0.6614 0.8156; 0.5637 0.6620 0.5664; 0.6839 0.6630 0.3190; 0.5648 0.6625 0.0723; 0.6213 0.3955 0.8751; 0.6305 0.3967 0.6241; 0.6181 0.3967 0.3752; 0.6342 0.3947 0.1235; 0.6841 0.1604 0.8199; 0.5641 0.1620 0.5689; 0.6878 0.1629 0.3154; 0.5690 0.1578 0.0682; 0.3678 0.8512 0.8771; 0.3787 0.8518 0.6271; 0.3687 0.8513 0.3761; 0.3786 0.8524 0.1267; 0.4368 0.5891 0.8171; 0.3156 0.5885 0.5655; 0.4339 0.5873 0.3141; 0.3137 0.5843 0.0620; 0.3750 0.3570 0.8696; 0.3826 0.3533 0.6226; 0.3668 0.3549 0.3705; 0.3877 0.3543 0.1187; 0.4303 0.0931 0.8228; 0.3134 0.0874 0.5699; 0.4334 0.0872 0.3174; 0.3027 0.0884 0.0688; 0.1172 0.8966 0.8810; 0.1290 0.8971 0.6278; 0.1190 0.8975 0.3798; 0.1291 0.8951 0.1307; 0.1845 0.6640 0.8216; 0.0666 0.6616 0.5700; 0.1861 0.6617 0.3206; 0.0708 0.6500 0.0795; 0.1240 0.3966 0.8736; 0.1309 0.3969 0.6230; 0.1169 0.4002 0.3734; 0.1308 0.3584 0.1185; 0.1809 0.1609 0.8246; 0.0642 0.1645 0.5631; 0.1820 0.1612 0.3141"}}, "notes_on_the_results": {"doubts": ["In r²SCAN the tetragonal cell has distorted with the cell's own period, and only 37% of the Hf and Zr that could have eight bonds keep them. That can halve its permittivity. The other methods are in a less distorted form.", "The methods disagree widely on the tetragonal phase's mean static permittivity: from 26.1 to 51.6."]}, "run_times": ["one phase's search with PET-MAD, and its r²SCAN+rVV10 relaxations in our DFT code, 6 runs (95 atoms): 557 to 2,485 s each on 4 vCPUs (AMD EPYC).", "one phase's r²SCAN+rVV10 relaxations in our DFT code as a clamped film, with starts and steps from PET-MAD, 3 runs (95 atoms): 226 to 535 s each on 8 vCPUs (AMD EPYC, Intel Xeon).", "r²SCAN+rVV10 relaxations and responses to fields and strains, for 3 phases, in our DFT code (95 atoms): 5,949 s on 16 vCPUs (Intel Xeon).", "the phases relaxed again in r²SCAN, in our DFT code, with steps from PET-MAD (95 atoms): 727 s on 8 vCPUs (Intel Xeon).", "r²SCAN relaxations and responses to fields and strains, for 3 phases, in our DFT code (95 atoms): 1,351 s on 16 vCPUs (AMD EPYC).", "the phases relaxed again in PBEsol, in our DFT code, with steps from PET-MAD (95 atoms): 183 s on 8 vCPUs (AMD EPYC).", "PBEsol relaxations and responses to fields and strains, for 3 phases, in our DFT code (95 atoms): 1,389 s on 16 vCPUs (Intel Xeon).", "the phases relaxed again in LDA, in our DFT code, with steps from PET-MAD (95 atoms): 814 s on 8 vCPUs (Intel Xeon).", "LDA relaxations and responses to fields and strains, for 3 phases, in our DFT code (95 atoms): 871 s on 16 vCPUs (AMD EPYC).", "HSE06 single points in our DFT code, with a search for lower electronic states (95 atoms): 28 s on one H100."]}